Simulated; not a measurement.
{"step": "H2O* + Cl* → HCl* + OH*", "face": "IrAl(110)", "about": "Part of a network of reactions for the thermal atomic layer deposition of IrAl on itself. The slab was cut from the crystal at rev-vdW-DF2's lattice (a = 3.006 Å), and is 6.5 Å thick, with its lowest 50% of atoms held and Al and Ir outermost. In rev-vdW-DF2 it had the lowest surface energy, by only 1 to 3%, of 8 endings of 5 low-index faces that aren't polar, each in its smallest cell, at chemical potentials midway between those of the film's equilibria with its two neighbouring solids. In rev-vdW-DF2's tests of this slab with Cl, CO and an adatom, a finer k-mesh than the energies' moved an energy of adsorption by up to 0.04 eV (2.2%), a wider cell (where the site was the same) by 0.02 eV (1.0%), and more held layers by 0.08 eV (4.1%), where the percentages are of those energies' mean size.", "method": "Plane-wave PAW DFT in our DFT code. rev-vdW-DF2 made the structures and vibrations, from starts that learned potentials proposed, and r²SCAN+rVV10, optB88-vdW and RPBE are single points on those structures. optB88-vdW is close kin to rev-vdW-DF2, so their agreement shows little, and RPBE has no dispersion, so it binds large fragments too weakly. A star marks what is adsorbed. Each fragment is alone in its cell on a clean face, where a film that grows is crowded and rough. Energies are electronic, with no zero-point energy unless they say so. The slab is Al32Ir32, with its lowest 32 atoms held, in a cell of 1.02 nm² by 25 Å, with a dipole correction. Its k-mesh is 2×2 shifted for structures and 3×3 for energies, which are extrapolated from a Gaussian smearing of 0.2 eV. Each energy had a search for lower electronic states. rev-vdW-DF2's also tested for a magnet, and the other methods have spin only where it found one. Wavenumbers are with the slab held still, so by the reduced mass the stretch of a bond to one of its atoms is too low, by up to about half where that atom is much the lighter. Reactants and products are each at their lowest found, and apart, from runs that aren't among those timed here. Atoms count as bonded within 1.22 times the sum of their covalent radii plus 0.1 Å, and hollows of different stacking aren't told apart.", "search": "The learned potential PET-MAD began 18 scans and 40 guesses with the bonds half made, and refined the lowest. DFT tried 1 of the lowest paths, and a lower one may exist. Moves between sites and conformers are taken to be faster than the step. One calculator jumped between all these structures, which is the likely cause of any warning on its trajectory's energy.", "known_errors": ["Against 15 barriers of small molecules on Ru, Rh, Ir and NiAl, derived from measurements (three are those of functionals that match molecular beams, one of them RPBE), the mean absolute error was 0.41 eV (46% of the mean size) in rev-vdW-DF2, 0.50 (55%) in r²SCAN+rVV10, 0.35 (39%) in optB88-vdW and 0.16 (18%) in RPBE. On average rev-vdW-DF2 put the 7 from the gas 0.56 eV (77%) too low, the 5 splittings on the surface 0.29 eV (31%) too low and the 3 recombinations 0.28 eV (22%) too high. In rev-vdW-DF2, 29 differences between them of over 0.2 eV (0.87 on average) were 58% off, and 86% had the right sign. So rev-vdW-DF2 missed our pass mark (0.2 eV and 25%, with differences under 50% off and 85% right in sign). RPBE met it. Trends between faces are barely tested. No measured case had a halogen, a precursor or a large ligand, or was on Mo or a silicide.", "A random 162 steps were searched again on PET-MAD alone, about three times as hard and from another seed. In rev-vdW-DF2 its top was over 0.1 eV lower (about 14% of a typical barrier) in 24, and that much higher in 11. Only 10 of the lower ones were converged saddles that lead to the products, and those were at most 0.5 eV lower.", "As a test of the program alone, VASP made r²SCAN+rVV10 single points on the same structures for 1099 steps of smaller fragments without spin. Its barriers differed from our DFT code's by a mean 0.004 eV (0.6% of their mean size), and by at most 0.03."], "outcome": "On the lowest proposed path DFT found no saddle, and its products relaxed straight back to the reactants. The path may rise further, so the barrier is a lower bound for it. The top is no stationary point: DFT relaxed it with its reacting coordinates held where PET-MAD's path was highest, and with springs on any other bond within the adsorbate that was about to part.", "top_above_the_reactants_eV": {"rev-vdW-DF2": 0.87, "r²SCAN+rVV10": 0.88, "optB88-vdW": 0.85, "RPBE": 0.96, "range": "0.11 eV, 12% of their mean size (0.03 eV without RPBE)"}, "reaction_energy_eV": {"rev-vdW-DF2": 0.77, "r²SCAN+rVV10": 0.84, "optB88-vdW": 0.72, "RPBE": 0.74, "range": "0.12 eV, 16% of their mean size (0.12 eV without RPBE)", "signs": "agree"}, "rates": {"about": "By transition-state theory, at kT/h over the highest in free energy of the top and the two sides, with no tunnelling, diffusion or count of equivalent paths. Where two fragments meet, a constant is per site, and is to be multiplied by both coverages. The adsorbate's atoms vibrate harmonically on a rigid slab, with imaginary modes and those under 50 cm⁻¹ raised to that, which understates the entropy of what is loosely bound.", "°C": [200, 300, 400], "forward": {"rev-vdW-DF2_zero_point_change_to_the_top_eV": -0.08, "rev-vdW-DF2_prefactor_over_the_top_at_300_°C_per_s": "4.3e+11", "log10_rate_constant_per_s": {"rev-vdW-DF2": [3.2, 4.7, 5.7], "r²SCAN+rVV10": [3.1, 4.6, 5.6], "optB88-vdW": [3.4, 4.8, 5.8], "RPBE": [2.3, 3.9, 5.0], "range": [1.1, 0.9, 0.8], "range_without_RPBE": [0.3, 0.2, 0.2]}}, "backward": {"rev-vdW-DF2_zero_point_change_to_the_top_eV": 0.05, "rev-vdW-DF2_prefactor_over_the_top_at_300_°C_per_s": "3.5e+11", "log10_rate_constant_per_s": {"rev-vdW-DF2": [10.0, 10.2, 10.3], "r²SCAN+rVV10": [10.6, 10.7, 10.8], "optB88-vdW": [9.6, 9.9, 10.1], "RPBE": [8.6, 9.1, 9.4], "range": [2.0, 1.6, 1.4], "range_without_RPBE": [1.0, 0.8, 0.7]}}}, "in_rev-vdW-DF2": {"apart": {"H2O*": "O to 1 Al", "Cl*": "Cl to 2 Al and 1 Ir", "HCl*": "no bond to the slab", "OH*": "O to 2 Al and 1 Ir"}, "along_the_path": {"before": {"eV_against_the_top_on_the_structures_mesh": -0.91, "parting_O1–H3_Å": 0.98, "forming_H3–Cl4_Å": 3.97, "bonded": "O to 1 Al; Cl to 1 Al and 1 Ir"}, "top": {"eV_against_the_top_on_the_structures_mesh": 0.0, "parting_O1–H3_Å": 1.8, "forming_H3–Cl4_Å": 1.34, "bonded": "O to 1 Al and 1 Ir; Cl to 1 Ir"}}, "at_the_top": {"bonds_to_the_slab_Å": {"O1–Al(s)": [1.94], "O1–Ir(s)": [2.31], "Cl4–Ir(s)": [2.75]}, "own_bonds_Å": {"O1–H2": 0.98, "H3–Cl4": 1.34}, "bader_charge_e": -0.68, "bader_charges_e": {"O1": -1.26, "H2": 0.55, "H3": 0.37, "Cl4": -0.33}, "work_function_eV": {"clean": 5.22, "with_it": 4.81}, "d_band_centre_of_the_bonded_atoms_when_clean_eV": -1.69, "largest_move_of_a_slab_atom_Å": 0.2, "wavenumbers_cm-1": "48 72 92 183 217 349 534 638 688 844 2224 3567", "structure_Å": "O1 0.00 0.00 1.59; H2 0.82 0.17 2.11; H3 -0.59 -1.56 2.26; Cl4 -1.02 -2.81 2.47; Al(s) -0.21 1.34 0.20; Ir(s) 0.81 -1.13 -0.25; Ir(s) -1.03 -3.54 -0.18"}}, "run_times": ["a search for a fragment's poses with the learned potential PET-MAD (67 atoms): 109 s on 16 vCPUs (Intel Xeon).", "a search for a step's saddles with the learned potential PET-MAD (68 atoms): 1,176 s on 16 vCPUs (Intel Xeon).", "rev-vdW-DF2 search for a saddle and its ends in our DFT code, with the learned potential PET-MAD choosing the steps (68 atoms): 511 s on 16 vCPUs (AMD EPYC).", "rev-vdW-DF2 relaxation of a slab in our DFT code (64 atoms): 18 s on 16 vCPUs (AMD EPYC).", "rev-vdW-DF2 single point on a slab in our DFT code, with a search for lower electronic states, 3 runs (64 to 68 atoms): 13 to 160 s each on 16 vCPUs (AMD EPYC).", "r²SCAN+rVV10 single point on a slab in our DFT code, with a search for lower electronic states, 2 runs (64 to 68 atoms): 79 to 87 s each on 16 vCPUs (AMD EPYC).", "optB88-vdW single point on a slab in our DFT code, with a search for lower electronic states, 2 runs (64 to 68 atoms): 30 to 31 s each on 16 vCPUs (AMD EPYC).", "RPBE single point on a slab in our DFT code, with a search for lower electronic states, 2 runs (64 to 68 atoms): 19 to 29 s each on 16 vCPUs (AMD EPYC).", "rev-vdW-DF2 force constants of an adsorbate by finite differences in our DFT code (68 atoms): 1,107 s on 16 vCPUs (Intel Xeon)."]}